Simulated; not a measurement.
{"formula": "Ba2Pt5Si", "space_group": "I4mm", "property": "band gap", "method": {"name": "HSE06, without phonons or spin–orbit coupling", "program": "dft", "known_error": "In our tests HSE06 closed several narrow gaps, of up to 0.3 eV, and an optical one of 0.75 eV. A zero can also be false where the real crystal has a lower symmetry."}, "structure": {"cell": {"a": 5.848, "c": 10.649}, "sites": [["Ba", "4b", 0, 0.5, 0], ["Pt", "2a", 0, 0, 0.0639], ["Pt", "8c", 0.2361, 0.2361, 0.2525], ["Si", "2a", 0, 0, 0.8375]], "relaxed_in": "r²SCAN", "starting_structure": "a calculated one from the Alexandria database"}, "values": {"band_gap_eV": 0.0, "band_gap_with_spin_orbit_eV": null}, "ground_state": {"method": "r²SCAN", "program": "dft", "energy_above_hull_meV_per_atom": 99, "band_gap_eV": 0.0, "band_gap_with_spin_orbit_eV": 0.0, "magnetic_order": "none"}, "notes_on_the_results": {"notes": ["HSE06 with spin–orbit coupling wasn't run, since so plain a metal would have no gap with it either."]}, "run_times": {"this_property": ["HSE06 single point with band energies (8 atoms, 75 k-points, bands at 8 k-points): 30 s on 16 vCPUs (AMD EPYC)."]}}